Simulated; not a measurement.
{"formula": "Ca2I3Cl", "space_group": "C2/m", "property": "refractive index and optical absorption", "method": {"name": "r²SCAN+rVV10 by independent particles, moved to HSE06's gap, without excitons, local fields, phonons or spin–orbit coupling", "program": "dft", "known_error": "In our tests on 54 crystals with direct gaps over 1.2 eV, it missed the refractive index measured below the gap by 3% on average, while Abbe numbers were about a quarter too high, and absorption near the edge was often only half the measured."}, "notes": ["Local fields would lower the index and the absorption most for light polarised perpendicular to its layers. In our tests on four layered semiconductors, that index less the one within the layers was 0.2 to 0.6 too high, so a large birefringence may be half the real one, and a small one many times too small or of the wrong sign. If p, d or f levels of I form a band edge, spin–orbit coupling mixes them, which can brighten a weak or forbidden transition, though not one that parity forbids, and can shrink the spread between polarisations.", "The onsets rest on HSE06's gap, which is too narrow in such halides, and leave out excitons, which lower a real edge and so take back part of that error. In our tests on five, that gap lay from 1.5 eV under the measured edge of absorption to 0.3 above it.", "Coordinates of k are in the reciprocal axes of the conventional cell.", "The remaining notes are on the crystal's structure and ground state.", "The gap of a halide in r²SCAN+rVV10 is typically 25 to 35% too narrow, by our tests.", "With spin–orbit coupling a gap in r²SCAN+rVV10 is usually too narrow, so it needn't be nearer the real one than the gap without."], "caution": "Some of these results are doubtful; see the notes after them.", "structure": {"cell": {"a": 18.51, "b": 4.377, "c": 15.073, "beta": 131.35}, "sites": [["Ca", "4i", 0.2508, 0, 0.3721], ["Ca", "4i", 0.2442, 0, 0.8654], ["I", "4i", 0.1231, 0, 0.9384], ["I", "4i", 0.1188, 0, 0.4382], ["I", "4i", 0.3815, 0, 0.814], ["Cl", "4i", 0.3434, 0, 0.2856]], "relaxed_in": "r²SCAN+rVV10", "starting_structure": "a calculated one from the Alexandria database"}, "values": {"refractive_index_at_long_wavelengths": 1.86, "electronic_permittivity": 3.45, "refractive_index_at_589_nm": 1.9, "refractive_index_at_589_nm_by_polarisation": {"nearly perpendicular to the bc plane": 1.89, "at 6° from c": 1.91, "along b": 1.91}, "birefringence_at_long_wavelengths": 0.018, "birefringence_at_589_nm": 0.021, "abbe_number": 27, "onset_of_direct_absorption_at_1_per_μm_eV": 5.31, "onset_above_band_gap_eV": 0.53, "onset_of_direct_absorption_at_10_per_μm_eV": 5.52, "direct_absorption_at_589_nm_per_μm": 0, "efficiency_of_an_ideal_solar_cell_0.5_μm_thick_by_direct_absorption_percent": 0.0}, "ground_state": {"method": "r²SCAN+rVV10", "program": "dft", "energy_above_hull_meV_per_atom": 24, "magnetic_order": "none"}, "notes_on_the_results": {"notes": ["Every transition is moved up by 0.69 eV, which makes the least direct gap 4.91 eV, as in HSE06. The band gap in HSE06 is 4.78 eV, and without phonons nothing is absorbed between the two.", "The transition across r²SCAN+rVV10's least direct gap, at a point near k = (0.35, 0, −0.59), is weak: its Kane energy 2|p|²/m is 0.06 eV, as a mean over polarisations. The first transition at that point whose mean Kane energy is 1 eV or more lies 0.66 eV higher.", "Direct absorption that is under 1 per μm, but can still matter in a thick piece, begins at the least direct gap of 4.91 eV.", "Some polarisation reaches 1 per μm at 5.20 eV, and at 5.37 eV all of them do, a spread of 0.17 eV. The first polarisation lies at 58° from a and the last at 21° from c, 85° apart.", "Up to 12 eV, the mean ε₂, smoothed by 0.1 eV, has peaks of 4.5 at 6.0 eV and 6.1 at 7.8 eV.", "Spin–orbit coupling, which is left out, narrows the least direct gap by 0.31 eV, and may move the onsets by as much.", "The remaining notes are on the crystal's structure and ground state.", "The crystal's relaxation moved far from the starting structure."]}, "run_times": {"this_property": ["HSE06 single point with band energies (12 atoms, 24 k-points, bands at 4 k-points): 39 s on 16 vCPUs (Intel Xeon).", "r²SCAN+rVV10 single point with independent-particle optics (12 atoms, 48 k-points, 176 bands, k·p interpolation between the k-points): 3.5 min on 4 vCPUs (Intel Xeon).", "r²SCAN+rVV10 single point with independent-particle optics (12 atoms, 48 k-points, 1 k-point for the optics, 56 empty bands): 85 s on 4 vCPUs (Intel Xeon).", "Together these used 30 vCPU-minutes."]}}